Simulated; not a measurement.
{"fragment": "Al(hfac)I", "formula": "AlC5HO2F6I", "abbreviations": {"hfac": "hexafluoroacetylacetonate, C5HO2F6"}, "face": "η₂-CuAl(001)", "about": "Part of a network of reactions for the thermal atomic layer deposition of CuAl on itself. The slab was cut from the crystal at rev-vdW-DF2's lattice (a = 12.064, b = 4.085, c = 6.914 Å), and is 11.3 Å thick, with its lowest 70% of atoms held and Al and Cu outermost. That cell is monoclinic, with β = 124.9°. In rev-vdW-DF2 it had the lowest surface energy of 43 endings of 6 low-index faces that aren't polar, each in its smallest cell, at chemical potentials midway between those of the film's equilibria with its two neighbouring solids. In rev-vdW-DF2's tests of this slab with Cl, CO and an adatom, a finer k-mesh than the energies' moved an energy of adsorption by up to 0.02 eV (1.6%), a wider cell (where the site was the same) by 0.01 eV (1.1%), and more held layers by 0.05 eV (3.6%), where the percentages are of those energies' mean size. The film is taken to be this form of the crystal, though it may grow in another, or be amorphous.", "method": "Plane-wave PAW DFT. rev-vdW-DF2 made the structures and vibrations, from starts that learned potentials proposed, and r²SCAN+rVV10, optB88-vdW and RPBE are single points on those structures. optB88-vdW is close kin to rev-vdW-DF2, so their agreement shows little, and RPBE has no dispersion, so it binds large fragments too weakly. A star marks what is adsorbed. Each fragment is alone in its cell on a clean face, where a film that grows is crowded and rough. Energies are electronic, with no zero-point energy unless they say so. The slab is Al72Cu66, with its lowest 96 atoms held, in a cell of 1.48 nm² by 30 Å, with a dipole correction. Its k-mesh is 2×2 shifted for structures and 3×3 shifted for energies, which are extrapolated from a Gaussian smearing of 0.2 eV. Each energy had a search for lower electronic states. rev-vdW-DF2's also tested for a magnet, and the other methods have spin only where it found one. Free molecules and solids were relaxed in rev-vdW-DF2 too, in cells and meshes of their own, and each method has one cutoff for them and the slab. Atoms count as bonded within 1.22 times the sum of their covalent radii plus 0.1 Å, and hollows of different stacking aren't told apart. Wavenumbers are with the slab held still, so by the reduced mass the stretch of a bond to one of its atoms is too low, by up to about half where that atom is much the lighter.", "search": "The learned potential PET-MAD relaxed 112 starts, which were made by docking it at random sites. It then tried 96 changes to the lowest. Another learned potential relaxed 144 more starts. DFT relaxed 4 of the proposed structures.", "known_errors": ["Against 9 binding energies of H, O and small molecules on Ru, Rh and Ir, derived from measurements, the mean absolute error was 0.33 eV (29% of the mean size) in rev-vdW-DF2, 0.49 (43%) in r²SCAN+rVV10, 0.33 (29%) in optB88-vdW and 0.29 (25%) in RPBE. In rev-vdW-DF2, all of them were too strong. RPBE's error is mostly that of NH₃ and two alkanes, which it binds too weakly or not at all. In rev-vdW-DF2, 7 differences between them of over 0.2 eV (0.61 on average) were 25% off, and 100% had the right sign. So rev-vdW-DF2 missed our pass mark (0.2 eV and 25%, with differences under 50% off and 85% right in sign). Trends between faces are barely tested. No measured case had a halogen, a precursor or a large ligand, or was on Mo or a compound.", "In all 26 whole reactions that were checked against tabulated enthalpies (of metal halides, carbonyls and RuO₄), all four methods put the way from the gaseous precursor to the film too far uphill, by a mean 1.6 to 1.9 eV a molecule (47% to 57% of the mean size). Their spread doesn't show this error, and how it's shared among the steps is unknown.", "A random 75 early fragments were searched again, about three times as hard and from another seed. In rev-vdW-DF2 that found a state over 0.1 eV lower (3% of a mean formation energy) in 6 of them, by at most 0.8 eV. The larger ones among them had had about 50 to 65 starts on PET-MAD, where later ones have 112."], "first_starts_that_became_something_else_on_PET-MAD": {"Al(CF2C(O)CHC(CF3)O)I* + F*": 28, "Al(CF2C(O)CHC(CF3)O)FI*": 6, "Al(hfac)* + I*": 4, "Al(CF3C(O)CHC(CF)O)FI* + F*": 2, "others": 10}, "formation_energy_eV": {"reaction": "Al(solid) + HI(g) + 2 H2O(g) + 5 CH4(g) + 6 HF(g) → Al(hfac)I* + 15 H2(g)", "rev-vdW-DF2": 4.22, "r²SCAN+rVV10": 4.64, "optB88-vdW": 3.49, "RPBE": 7.77, "range": "4.28 eV, 85% of their mean size (1.15 eV without RPBE)", "signs": "agree"}, "in_rev-vdW-DF2": {"bonded": "Al to 2 Al and 1 Cu; O to 1 Al (×2); C to 1 Al", "bonds_to_the_slab_Å": {"Al1–Cu(s)": [2.35], "Al1–Al(s)": [2.88, 2.88], "O3–Al(s)": [1.92], "C7–Al(s)": [2.17], "O8–Al(s)": [1.95]}, "own_bonds_Å": {"Al1–I2": 2.5, "Al1–O3": 1.89, "O3–C4": 1.39, "C4–C5": 1.34, "C5–C7": 1.48, "Al1–O8": 1.86, "C7–O8": 1.46, "C7–C9": 1.52, "C9–F10": 1.37, "C9–F11": 1.36, "C9–F12": 1.36, "C4–C13": 1.5, "C13–F14": 1.39, "C13–F15": 1.35, "C13–F16": 1.35}, "bader_charge_e": -1.3, "bader_charges_e": {"Al1": 2.12, "I2": -0.72, "O3": -1.45, "C4": 0.48, "C5": -0.02, "C7": -0.0, "O8": -1.41, "C9": 1.7, "F10": -0.66, "F11": -0.64, "F12": -0.62, "C13": 1.72, "F14": -0.65, "F15": -0.62, "F16": -0.63}, "work_function_eV": {"clean": 4.1, "with_it": 4.76}, "d_band_centre_of_the_bonded_atoms_when_clean_eV": -3.42, "largest_move_of_a_slab_atom_Å": 0.43, "poses_and_their_eV_above_it_on_the_structures_mesh": [["Al to 2 Al and 1 Cu; O to 1 Al (×2); C to 1 Al", 0.0], ["Al to 2 Al and 1 Cu; O to 1 Al (×2); C to 1 Al", 0.18]], "structure_Å": "Al1 0.00 0.00 2.09; I2 1.13 0.18 4.31; O3 -1.46 1.19 1.98; C4 -2.58 0.85 2.72; C5 -3.01 -0.42 2.82; H6 -3.90 -0.61 3.42; C7 -2.45 -1.58 2.11; O8 -1.00 -1.56 1.87; C9 -2.71 -2.84 2.93; F10 -2.12 -3.95 2.38; F11 -4.03 -3.10 3.04; F12 -2.21 -2.75 4.19; C13 -3.24 2.02 3.39; F14 -3.72 2.92 2.45; F15 -2.38 2.72 4.16; F16 -4.28 1.65 4.15; Cu(s) 0.76 0.19 -0.13; Al(s) -1.32 1.64 0.12; Al(s) -0.18 -2.18 0.23; Al(s) -3.46 -1.38 0.20"}, "run_times": ["a search for a fragment's poses with the learned potential PET-MAD (154 atoms): 1,629 s on 16 vCPUs (AMD EPYC).", "relaxations with a learned potential, and not DFT (154 atoms): 31 s on one shared H100.", "rev-vdW-DF2 relaxation of a slab, 5 runs (138 to 154 atoms): 83 to 407 s each on 16 vCPUs (AMD EPYC, Intel Xeon).", "rev-vdW-DF2 single point on a slab, with a search for lower electronic states, 2 runs (138 atoms): 58 to 892 s each on 16 vCPUs (AMD EPYC, Intel Xeon).", "r²SCAN+rVV10 single point on a slab, with a search for lower electronic states, 2 runs (138 to 154 atoms): 311 to 490 s each on 16 vCPUs (AMD EPYC, Intel Xeon).", "optB88-vdW single point on a slab, with a search for lower electronic states, 2 runs (138 to 154 atoms): 147 to 238 s each on 16 vCPUs (Intel Xeon).", "RPBE single point on a slab, with a search for lower electronic states, 2 runs (138 to 154 atoms): 119 to 166 s each on 16 vCPUs (Intel Xeon).", "a run of the DFT code that needed more memory (154 atoms): 1,702 s on 16 vCPUs (Intel Xeon).", "rev-vdW-DF2 single point on a slab, with a search for lower electronic states (154 atoms): 349 s on 32 vCPUs (AMD EPYC).", "rev-vdW-DF2 force constants of an adsorbate by finite differences in the DFT code, 3 runs (154 atoms): 1,191 to 3,866 s each on 16 vCPUs (AMD EPYC, Intel Xeon)."]}